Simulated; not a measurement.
{"formula": "RaMoN3", "space_group": "C2/m", "property": "spin–orbit splittings at the band edges", "method": {"name": "r²SCAN with spin–orbit coupling", "program": "dft", "known_error": "In our tests on 11 semiconductors with no atom heavier than tellurium, r²SCAN's split-off energies were typically 5% under the measured ones (in Carrier and Wei, arXiv:cond-mat/0403409), while its gaps are usually too narrow, and its spin splittings have had only one test against measurement (Sakano et al., arXiv:1205.3005)."}, "notes": ["The bands, and so the gap, were made self-consistent with spin–orbit coupling, with no atom moved.", "The crystal has an inversion, which with time reversal keeps every level twofold, so no band's spins are split.", "Coordinates of k are in the reciprocal axes of the conventional cell.", "The remaining notes are on the crystal's structure and ground state.", "Nearly all the compounds of Ra from which the hull is built are copies of like elements' compounds, so a missing competing phase is likelier than usual."], "structure": {"cell": {"a": 13.611, "b": 3.954, "c": 6.719, "beta": 105.02}, "sites": [["Ra", "4i", 0.1036, 0, 0.3184], ["Mo", "4i", 0.3376, 0, 0.1164], ["N", "4i", 0.1883, 0, 0.9814], ["N", "4i", 0.3525, 0, 0.3856], ["N", "4i", 0.4698, 0, 0.0621]], "relaxed_in": "r²SCAN", "starting_structure": "a guess, made by putting other elements into another crystal's structure, with its cell estimated from like compounds, by learned potentials and a fit to DFT's volumes"}, "values": {"r²SCAN_gap_without_the_coupling_eV": 0.75, "r²SCAN_gap_with_the_coupling_eV": 0.74, "valence_top_at": "near k = (0.29, 0, −0.08)", "conduction_bottom_at": "near k = (0.57, 0, 0.21)", "valence_spin_splitting_meV": 0, "valence_spin_splitting_coefficient_α_eV_Å": 0, "conduction_spin_splitting_meV": 0, "conduction_spin_splitting_coefficient_α_eV_Å": 0}, "ground_state": {"method": "r²SCAN", "program": "dft", "energy_above_hull_meV_per_atom": 37, "magnetic_order": "none"}, "notes_on_the_results": {"notes": ["Without the coupling, neither edge is a threefold level that lies clear of the other bands, so no split-off energy is given.", "The remaining notes are on the crystal's structure and ground state.", "At its size, the gap in r²SCAN is typically 20 to 40% too narrow, by our tests, and can be under half the real one."]}, "run_times": {"this_property": ["r²SCAN+SOC single point with band energies (10 atoms, 96 k-points, with a search for the band edges over many further k-points): 5.4 min on 16 vCPUs (Intel Xeon)."]}}